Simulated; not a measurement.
{"formula": "Ba2B10O17", "space_group": "P-1", "property": "an insulator's optical gap, which is its quasiparticle gap less the exciton's binding", "method": {"name": "G₀W₀ with the Bethe–Salpeter equation, starting from the crystal as relaxed in r²SCAN", "program": "dft", "as_run": ["Optical gap by G₀W₀ and the Bethe–Salpeter equation, in the DFT code, from r²SCAN's states on its structure from r²SCAN. Spin–orbit coupling, phonons and the ions' screening are left out."], "by_quantity": ["optical gap: G₀W₀ and the Bethe–Salpeter equation, for the lowest exciton, which may be dark or indirect"], "in_general": "The lowest singlet exciton's binding energy is taken off G₀W₀'s gap from r²SCAN, which copper can make 1 eV too low. Spin–orbit coupling, phonons and the ions' screening are left out. The result missed 45 measured optical gaps above 3 eV by 0.4 eV on average, against HSE06's 0.8. It was 0.3 eV too high in d⁰ and f⁰ oxides under 5 eV, probably partly because our basis is incomplete, and averaged 0.3 too low above 5 eV. The DFT code calculates the quasiparticle levels and solves the equation. Our own scripts extrapolate both in k-points and basis, subtract the binding from the gap, and use the Wannier–Mott formula for an exciton that is too wide.", "caveats": ["No parameter was fitted to measurement, but r²SCAN is G₀W₀'s usual start here because it came nearest to measured gaps in tests, which may have included this crystal."]}, "notes": ["Optical gap by G₀W₀ and the Bethe–Salpeter equation, in the DFT code, from r²SCAN's states on its structure from r²SCAN. Spin–orbit coupling, phonons and the ions' screening are left out."], "structure": {"cell": {"a": 6.732, "b": 9.926, "c": 10.116, "alpha": 76.09, "beta": 82.74, "gamma": 72.88}, "sites": [["Ba", "2i", 0.2279, 0.4775, 0.2097], ["Ba", "2i", 0.2477, 0.0219, 0.278], ["B", "2i", 0.0142, 0.7686, 0.4742], ["B", "2i", 0.1356, 0.2497, 0.9798], ["B", "2i", 0.2164, 0.7069, 0.8839], ["B", "2i", 0.2365, 0.5045, 0.5308], ["B", "2i", 0.247, 0.1071, 0.6979], ["B", "2i", 0.2698, 0.9905, 0.9532], ["B", "2i", 0.2727, 0.7991, 0.6299], ["B", "2i", 0.3008, 0.3894, 0.7828], ["B", "2i", 0.3577, 0.2436, 0.4765], ["B", "2i", 0.5038, 0.729, 0.0108], ["O", "2i", 0.0509, 0.1337, 0.6602], ["O", "2i", 0.0706, 0.6654, 0.9774], ["O", "2i", 0.1343, 0.0976, 0.0087], ["O", "2i", 0.121, 0.6242, 0.4482], ["O", "2i", 0.1603, 0.3117, 0.8327], ["O", "2i", 0.1564, 0.7767, 0.7538], ["O", "2i", 0.1668, 0.2311, 0.4301], ["O", "2i", 0.1674, 0.8293, 0.5153], ["O", "2i", 0.2491, 0.498, 0.6675], ["O", "2i", 0.2949, 0.2629, 0.0552], ["O", "2i", 0.3216, 0.0087, 0.8155], ["O", "2i", 0.3642, 0.8659, 0.0396], ["O", "2i", 0.3462, 0.3953, 0.4693], ["O", "2i", 0.3976, 0.1577, 0.6145], ["O", "2i", 0.4157, 0.6702, 0.9194], ["O", "2i", 0.4742, 0.8022, 0.6258], ["O", "2i", 0.469, 0.374, 0.8519]], "relaxed_in": "r²SCAN", "starting_structure": "a measured one from the Crystallography Open Database"}, "values": {"optical_gap_by_G₀W₀_and_the_Bethe–Salpeter_equation_in_eV": 7.53, "energy_of_the_lowest_direct_exciton_by_G₀W₀_and_the_Bethe–Salpeter_equation_in_eV": 7.62, "excess_of_the_least_direct_gap_over_the_band_gap_by_G₀W₀_before_the_exciton_in_eV": 0.09, "binding_energy_of_the_exciton_that_the_optical_gap_counts_in_eV": 1.49, "band_gap_by_G₀W₀_before_the_exciton_in_eV": 9.02, "is_found_to_have_a_dark_or_weak_lowest_exciton_with_no_bright_line_within_0.4_eV_(counted_as_no_if_its_brightness_isn't_calculated)": false}, "notes_on_the_results": {"notes": ["Band gap by G₀W₀: 9.02 eV, indirect, from the zone-boundary point k = (0.5, 0, 0) to Γ. The least direct gap is 9.11 eV, at Γ. Here k is in the reciprocal axes of the conventional cell.", "On r²SCAN's bands, all moved by one shift, the equation binds the lowest singlet exciton by 1.87 eV below the least direct gap, with an electronic permittivity of 2.52 in the random-phase approximation. G₀W₀ lifts that exciton's states further than the band edge, whose own exciton may overtake it. On G₀W₀'s own levels, by a run on a coarse mesh, the lower of the two is bound by about 1.49 eV, and its brightness isn't known.", "Optical gap: 7.53 eV, with a numerical error of about 0.20 eV. The binding energy is taken off the band gap, which lies a little under the least direct one."], "on_the_method": {"uncertainty_of_the_calculation": {"optical gap": "0.2 eV"}}}, "run_times": {"this_calculation": ["G₀W₀@r²SCAN quasiparticle energies with their ground state, 3 runs (58 atoms): from 26 s (4 k-points, 1,573 bands, 100 eV screening cutoff) to 1.8 min (2 k-points, 3,165 bands, 165 eV screening cutoff) on 16 vCPUs (AMD EPYC), summing to 2.7 min.", "G₀W₀@r²SCAN quasiparticle energies with their ground state, 2 runs (58 atoms): 72 s (12 k-points, 1,573 bands, 100 eV screening cutoff) and 3.8 min (2 k-points, 6,111 bands, 260 eV screening cutoff) on 60 vCPUs (AMD EPYC).", "G₀W₀@r²SCAN quasiparticle energies with their ground state (58 atoms, 2 k-points, 1,573 bands, 100 eV screening cutoff): 60 s on 4 vCPUs (Intel Xeon).", "r²SCAN single point with band energies, 3 runs (58 atoms): from 10 s (18 k-points, bands at 5 k-points) to 42 s (72 k-points, bands at 53 k-points) on 16 vCPUs (AMD EPYC), summing to 84 s.", "r²SCAN DFPT permittivity and Born charges with their ground state (58 atoms, 24 k-points): 4.7 min on 16 vCPUs (AMD EPYC).", "BSE@r²SCAN singlet and triplet excitons with their ground state and RPA screening, 3 runs (58 atoms, 39 valence and 12 conduction bands, 503 empty bands in the screening, 50 eV screening cutoff): from 2.4 min (12 k-points) to 17 min (24 k-points) on 16 vCPUs, summing to 25 min.", "BSE@r²SCAN singlet and triplet excitons with their ground state and RPA screening (58 atoms, 12 k-points, 58 valence and 32 conduction bands, 1,640 empty bands in the screening, 110 eV screening cutoff): 25 min on 32 vCPUs (Intel Xeon).", "BSE@G₀W₀@r²SCAN singlet exciton with its quasiparticle energies and ground state (58 atoms, 12 k-points, 39 valence and 12 conduction bands, 1,421 empty bands in the screening, 100 eV screening cutoff): 59 min on 16 vCPUs (AMD EPYC).", "Together these used 43 vCPU-hours."]}}